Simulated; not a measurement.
{"film": "amorphous InGaZnO₄", "defect": "an oxygen vacancy", "method": "Plane-wave PAW DFT in VASP 6.6.1, with the potentials In_d, Ga_d_GW, Zn, O and H, at 450 eV, in a periodic amorphous cell of about 72 metal atoms, made self-consistent at the one k-point (¼, ¼, ¼). Each run begins with a rough one in PBEsol, which in a charged cell gives a BRMIX warning, as it starts from neutral atoms. Every run is a single point at a structure that r²SCAN relaxed in our DFT code, in a cell that a learned potential had quenched. A defect's structure is a minimum from a search about one site. It needn't be the lowest there, nor its charge the stable one. The cell has one defect for about 100 O, and a uniform background cancels any charge. Its O are matched to the perfect film's by the least movement, which also names any vacant site, and a distance from the defect is from the nearest of that site and its H. r²SCAN and LAK are meta-GGAs, and HSE06 is a screened hybrid. A shift is a core electron's binding energy, as XPS sees it, less its element's mean in the perfect cell. An initial-state shift has no hole, and is that of the depth of r²SCAN's 1s level, for the metals too. A shift with the hole comes from the cost in total energy of taking an electron from one atom's O 1s, In 3d, Ga 2p or Zn 2p shell and out of the cell, while the valence electrons relax, without spin, and the atoms and the other core electrons are held. That cost less the 1s level's depth is set against its mean over eight O, or two atoms of that metal, drawn at random from the perfect cell, and the difference is added to the initial-state shift. A defect's cell is aligned with the perfect one on the levels of the half of the atoms that lie furthest from the defect. The atoms described are any hydroxyl's O, the nearest metal to any H on metal and, where electrons are trapped, the nearby metal or pair of metals whose spheres gain most s electrons in r²SCAN. Beside an H, those must also match the metals that hold the electrons in our DFT code. If that leaves no O or no metal, the most changed one is added, which is that within 4 Å whose 1s level the defect moves most, up or down. In, Ga and Zn count as bonded to O within 2.65, 2.35 and 2.5 Å, and to H within 2.45, 2.2 and 2.25, and H to O within 1.3.", "film's_making": "The film is modelled by 8 cubic, periodic and stoichiometric cells of 168 atoms, with no surface and no hydrogen of their own. A learned potential cooled each from a melt, at 10 K/ps from 1,900 to 700 K, at no pressure. r²SCAN relaxed the cells to zero pressure, though a cube keeps a shear stress of about 1 GPa, and aged them: it put a vacancy (neutral, and +2) or a proton at each O, or a hydride beside each metal atom, relaxed, undid that and relaxed again, and kept any form that was over 0.04 eV lower with no O–O or metal–metal bond. A wider search can still find lower ones. A sputtered or ALD film isn't made so, and its structure may differ.", "known_errors": "An initial-state shift can have the wrong sign beside a defect: in our first 450 or so defects, r²SCAN's hole added 0.4 to 1.0 eV at a hydroxyl, and took 0.3 to 1.0 eV from a metal with trapped electrons, 0.2 ± 0.1 from a hydride's metal and 0.1 ± 0.2 from an O beside a vacancy. Beside a charged defect that was alone, with no free carriers, the shifts would be roughly 0.2 eV higher for each positive charge and lower for each negative one, which can be 100% of them, and that isn't added. The few drawn atoms leave the zero of the shifts with a hole unsure by about 0.04 eV, or 8% of a shift of 0.5 eV. In five defects' cells, a cutoff of 600 eV or four k-points moved r²SCAN's shifts by at most 0.01 eV, or 2% of their mean size. Between gases, such shifts were within about 5% of those of PySCF with all electrons, though each metal had only two or three gases. No larger cell was tried, and no second code has repeated a film.", "lab_check": "Against hydroxyls' measured O 1s shifts in eight crystalline hydroxides and oxyhydroxides, r²SCAN's were 14% (0.16 eV) off on average, mostly too small, which passes our bar of 25%. LAK's and HSE06's were 12% off. In amorphous InGaZnO₄, ZnGa₂O₄ and ZnAl₂O₄, seven separations of O 1s from a metal's line, less the same in that metal's own oxide, were 92% (0.23 eV) off in r²SCAN, which misses that bar, though the sources themselves scatter by 0.1 to 0.3 eV. The shifts of metal–metal bonds in GaSe and InSe had the right sign and were 33% too small, but are too few for a test. No shift at a vacancy or a hydride was checked.", "series": "XPS shifts: oxygen vacancies in amorphous InGaZnO₄", "cell": {"name": "cell 3, site 99", "atoms_with_no_defect": "In24 Ga24 Zn24 O96", "side_Å": 12.92, "film's_density_g/cm³": 5.84}, "charge": "+2", "metals_about_the_vacant_site_in_the_perfect_film": "InZn2", "atoms_within_4_Å_of_the_defect_or_described_below,_by_their_numbers_in_this_cell,_xyz_in_Å": "the vacant site: 0.00 0.00 0.00; O 138: -0.50 1.21 -1.15; In 2: 1.24 1.87 0.14; Zn 65: 0.10 -0.06 2.35; O 85: 0.71 -1.70 1.51; Zn 53: -1.21 -0.36 -2.14; Ga 34: -1.89 1.94 -0.11; O 159: 1.83 0.88 1.87; Ga 36: 0.60 -2.75 0.00; O 76: -0.55 2.68 0.99; O 140: 2.02 -2.30 -1.08; O 97: -1.72 0.61 2.69; O 75: 0.07 -1.49 -2.94; O 82: -2.80 -1.20 -1.50; O 111: -1.14 -3.17 -0.50; Zn 57: 2.21 -0.91 -2.50; O 105: -3.35 0.94 0.31; O 74: 2.94 1.61 -1.01; Zn 54: 0.01 2.03 -3.03; In 10: 2.63 -1.35 2.23; Ga 38: -2.80 -2.51 -0.18; O 153: 1.52 0.71 -3.39; O 106: -3.10 -1.77 1.52; Ga 29: -3.38 0.09 1.95; Zn 69: -1.23 2.49 2.82", "about_this_form": ["A wider search in r²SCAN has since found a lower form at this site and charge."], "atoms": [{"line": "O 1s of atom 138", "is": "the most changed O within 4 Å", "neighbours_(and_how_many_O_each_metal_has)": "Ga at 1.88 Å (4 O), Zn at 1.99 Å (4 O), Zn at 2.11 Å (4 O), In at 2.26 Å (5 O)", "from_the_defect_Å": 1.75, "in_the_perfect_film": "Ga at 1.85 Å (4 O), Zn at 1.96 Å (4 O), Zn at 2.03 Å (4 O), In at 2.35 Å (6 O)", "moved_from_there_Å": 1.4, "initial-state_shift_in_r²SCAN_eV": 0.88, "of_which_the_change_from_the_perfect_film_eV": 0.66, "shift_with_the_hole_eV": {"r²SCAN": 0.77, "LAK": 0.79, "HSE06": 0.81}}, {"line": "Zn 2p of atom 53", "is": "the most changed metal within 4 Å", "neighbours": "O at 1.89, 1.91, 1.99 and 2.14 Å; nearest metal Zn at 2.83 Å", "from_the_defect_Å": 2.48, "in_the_perfect_film": "O at 1.91, 1.93, 1.96 and 2.03 Å; nearest metal Ga at 2.92 Å", "moved_from_there_Å": 0.57, "initial-state_shift_in_r²SCAN_eV": 0.29, "of_which_the_change_from_the_perfect_film_eV": 0.7, "shift_with_the_hole_eV": {"r²SCAN": 0.31, "LAK": 0.33, "HSE06": 0.32}}], "other_atoms_within_4_Å": {"columns": "the atom (and its neighbours), its distance from the defect in Å, its initial-state shift in r²SCAN, and the change in that from the perfect film, in eV", "rows": ["In 2 (5 O) 2.24 0.44 0.33", "Zn 65 (4 O, was 5 O) 2.35 0.48 0.51", "O 85 (InGaZn) 2.38 0.37 0.41", "Ga 34 (4 O) 2.71 0.48 0.35", "O 159 (In3Zn) 2.76 0.12 0.44", "Ga 36 (4 O) 2.82 0.04 0.03", "O 76 (In2GaZn) 2.91 0.38 -0.02", "O 140 (InGaZn) 3.24 -0.08 -0.11", "O 97 (InGaZn2) 3.25 0.91 0.37", "O 75 (InGaZn2) 3.30 -0.09 0.14", "O 82 (Ga2Zn) 3.39 0.37 0.42", "O 111 (InGa2) 3.40 0.21 0.04", "Zn 57 (5 O) 3.46 -0.14 -0.18", "O 105 (Ga2Zn) 3.49 0.34 0.22", "O 74 (In4) 3.50 0.03 0.04", "Zn 54 (4 O) 3.64 0.39 0.27", "In 10 (5 O) 3.70 0.36 0.29", "Ga 38 (4 O) 3.77 0.55 0.17", "O 153 (In2Zn2) 3.79 -0.44 -0.16", "O 106 (Ga3) 3.88 0.92 0.02", "Ga 29 (4 O) 3.90 0.50 0.11", "Zn 69 (4 O) 3.96 0.09 0.03"]}, "initial-state_shifts_in_r²SCAN_of_the_cell's_95_O": {"mean_change_from_the_perfect_film_of_the_13_within_4_Å_eV": 0.19, "greatest_eV": {"here": 0.98, "at_the_same_sites_in_the_perfect_film": 1.0}, "number_over_+0.8_eV": {"here": 4, "at_the_same_sites_in_the_perfect_film": 2}}, "rough_addition_to_the_shifts_beside_the_defect_if_it_were_alone,_with_no_background_or_free_carriers,_as_a_point_charge_in_the_film's_calculated_static_permittivity_eV": 0.4, "mean_seconds_for_one_hole_on_16_vCPUs,_with_the_last_two_starting_from_r²SCAN's_orbitals": {"the start in PBEsol": 233, "r²SCAN": 395, "LAK": 422, "HSE06": 2278}, "run_times": ["r²SCAN ground state, with core levels and field gradients, in VASP, 2 runs (167 to 168 atoms): 440 to 1,379 s each on 16 vCPUs (AMD EPYC, Intel Xeon).", "single points with a core hole in r²SCAN, then LAK, then HSE06, in VASP, 2 runs (167 atoms): 2,368 to 4,291 s each on 16 vCPUs (Intel Xeon).", "LAK ground state, with core levels and field gradients, in VASP (167 atoms): 2,495 s on 16 vCPUs (Intel Xeon).", "HSE06 ground state, with core levels and field gradients, in VASP (167 atoms): 4,459 s on 16 vCPUs (AMD EPYC)."]}